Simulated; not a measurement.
{"material": "amorphous SiO₂/largely crystalline HfO₂ with an oxide layer of 50% Dy and 50% In, at 3.6×10¹⁴ cations/cm²", "family": "thinner and thicker dipole layers between amorphous silica and largely crystalline hafnia", "design": {"dopant": "Dy", "codopant": "In", "share": 50, "cations": 4}, "added_cations_1e14_per_cm2": {"Dy": 1.81, "In": 1.81}, "method": "Learned potentials made this structure. NEP89 quenched the two films, and PET-MAD relaxed them, and then, with every mass set to 25 u, melted the middle of the stack at 5000 K, held it at 3200 K for 4.5 ps, cooled it to 1400 K in 9 ps and then to 100 K, and relaxed it. r²SCAN in our DFT code at 500 eV (PAW, Γ point, dipole correction) then relaxed it for up to 12 steps, towards 0.12 eV/Å. Atoms tagged 0 stayed where the potentials put them, and those tagged 2 moved as one body. The undoped stacks' and crystalline oxides' values were calculated beforehand in our DFT code, with the same PAW files. A threshold shift is the vacuum step of a blank, which is the same stack with a layer of HfO₂, less this stack's. The learned potential is poor for open 4f shells, so it melted Y in place of Dy, and only the DFT relaxation tells the two apart. There Dy is trivalent, with its 4f electrons held in the core, so their levels are left out of the gap. The blank's layer has as many cations as this one. What HSE06 adds to the blank is taken from a blank with eight. No cell was tested for whether bonds still join the silica to the hafnia.", "check_against_measurements": "At this dose the method failed its check. With La, Al and Y, mean shifts from the blank were 0.165 V off, where predicting no shift gives 0.166, though the three came out in the measured order. From the stack with no layer, which wasn't the check's zero, they were 0.05 V off. The measured values were interpolated or scaled from other doses, and the other elements and quantities are unchecked at this one. Measured with Dy alone, in other stacks: about −0.25 V from a 1 nm cap, of which an unknown share reached the interface (Van Elshocht et al., Journal of Vacuum Science and Technology B 27, 209, 2009). No measured shift was compared for In.", "limits": "There is no silicon channel, gate metal or fixed charge, and the layer was put at the interface by hand. The potentials have no explicit long-range electrostatics. PET-MAD's energies favour large dipoles more than r²SCAN's do, so it probably exaggerates differences between layers. The slab's free faces can set its gap. The melt's height is fixed by an assumed volume for each oxide, which the added thickness mostly repeats.", "note": "This is one small glass. Its step scatters from glass to glass by 0.6 to 1.2 V, depending on the layer, so only the mean of many is a prediction. A state's shares are as our DFT code divides it among the atoms, and another division would give other shares.", "caution": "Some of these results are doubtful; see the notes after them.", "zero_of_the_shifts": "The blank only adds HfO₂ to HfO₂, which should shift nothing, yet its vacuum step lies 0.21 ± 0.05 V from that of the stack with no layer, for an unknown cause. So the zero of these shifts is unsure by about that much, and those from the blank were mostly more negative than the measured ones. This layer's mean shift is negative from the blank and positive from the stack with no layer, so the calculation doesn't show which way it moves a threshold.", "threshold_shift_of_all_cells_V": {"mean": -0.118, "standard_error": 0.064, "cells": 128, "mean_from_the_stack_with_no_layer": 0.095}, "r2SCAN": {"vacuum_step_hafnia_less_silica_eV": -1.238, "slab_gap_eV": 3.288, "highest_filled_state_shares": {"O": 0.95, "Si": 0.04, "Hf": 0.0, "Dy": 0.01, "In": 0.0}, "lowest_empty_state_shares": {"O": 0.52, "Si": 0.01, "Hf": 0.11, "Dy": 0.01, "In": 0.35}, "threshold_shift_V": -0.358, "largest_force_left_eV_per_angstrom": 0.091, "dopants": {"Dy": {"effective_coordination_number": 5.36, "oxygen_bond_angstrom": 2.269, "share_of_its_oxygens_on_Si": 0.58, "share_of_its_oxygens_on_Hf": 0.58}, "In": {"effective_coordination_number": 5.25, "oxygen_bond_angstrom": 2.176, "share_of_its_oxygens_on_Si": 0.55, "share_of_its_oxygens_on_Hf": 0.55}}, "Si_O_Si_bridges": 42, "oxygens_on_one_Si": 12, "O_O_bonds": 0}, "structure_from_the_learned_potentials": {"cell_angstrom": [10.5, 10.5, 27.0], "elements": "O O Si O O O O O O Si Si O Si Si Si O O O Si O O O Si O O O Si Si O O Si O O O Si O Si O O Si O O O O O Si O Si O Si Si O O Si Si Si O O O O O Si O O O O Si Si O O O O Hf O O Hf Hf O O Hf O O O Hf O O O O O O O O O Hf O O O Hf Hf O O Hf O Hf O O Hf O Hf O Hf O O O Hf O Hf Hf O O O O O Hf Hf O Hf Hf Hf Hf O O O O O O Hf O O O O Hf O O O Dy O Dy In In O O O O", "tags": "0111101110000010111110111110000101101110001000100110001101101110110101012112212111112221121122221122211112222121211112222211211211111122112222221111111111", "positions_angstrom": [[4.499, 5.243, 7.85], [1.922, 2.576, 9.561], [3.839, 4.045, 11.633], [8.12, 2.064, 11.332], [4.749, 0.572, 11.938], [5.368, 9.921, 7.68], [3.035, 5.082, 12.497], [9.447, 0.203, 10.008], [8.502, 8.03, 9.844], [0.792, 3.009, 8.5], [7.914, 2.068, 6.226], [8.447, 5.785, 8.359], [2.76, 0.124, 5.486], [0.438, 2.083, 5.716], [7.932, 6.448, 9.767], [2.792, 8.955, 5.072], [4.81, 7.129, 12.817], [6.517, 9.705, 13.763], [0.318, 5.917, 14.903], [8.553, 5.795, 11.143], [0.233, 8.8, 11.246], [0.823, 3.657, 5.331], [4.828, 10.289, 10.507], [3.029, 2.601, 11.861], [5.93, 0.773, 9.721], [7.7, 4.53, 13.317], [1.816, 1.908, 11.035], [3.788, 9.513, 7.873], [1.086, 4.467, 7.782], [6.609, 2.054, 5.221], [2.963, 7.455, 5.903], [6.327, 6.114, 9.702], [4.731, 3.863, 5.596], [6.14, 2.173, 13.754], [4.755, 5.666, 9.416], [4.02, 1.155, 5.067], [4.241, 7.763, 11.484], [1.739, 5.135, 14.919], [5.386, 8.836, 10.943], [8.201, 5.135, 6.902], [9.337, 1.757, 5.473], [6.716, 5.608, 6.333], [0.49, 7.35, 15.736], [8.079, 3.522, 6.93], [2.84, 0.066, 7.105], [6.01, 0.874, 8.095], [4.111, 4.326, 10.065], [5.057, 2.26, 5.753], [9.622, 5.495, 6.132], [9.481, 1.785, 10.559], [6.254, 3.779, 13.429], [3.342, 8.028, 7.38], [1.396, 0.926, 5.025], [5.08, 5.308, 6.321], [1.557, 9.521, 11.905], [8.485, 5.86, 12.778], [7.493, 1.018, 7.416], [0.272, 2.035, 11.612], [5.407, 3.919, 12.078], [1.676, 6.366, 5.92], [3.931, 6.869, 10.14], [7.847, 8.833, 13.458], [9.87, 2.808, 9.329], [4.261, 6.503, 5.522], [3.638, 9.889, 9.453], [9.962, 5.907, 13.519], [0.707, 5.04, 6.269], [9.259, 9.226, 10.689], [0.707, 1.94, 7.298], [2.011, 0.318, 11.036], [5.08, 1.998, 7.366], [7.733, 7.239, 13.186], [9.05, 4.595, 20.436], [0.382, 2.491, 16.336], [7.251, 7.646, 16.232], [3.799, 2.009, 21.541], [7.299, 2.009, 21.543], [5.416, 4.44, 14.642], [5.548, 5.958, 21.916], [0.37, 1.094, 14.547], [2.082, 10.143, 18.252], [5.584, 4.891, 18.322], [9.028, 2.121, 17.899], [8.908, 8.932, 16.496], [0.295, 8.732, 20.16], [9.051, 3.153, 21.965], [3.798, 8.731, 20.157], [10.03, 5.076, 16.066], [7.239, 10.11, 16.473], [3.803, 6.009, 19.957], [9.149, 10.126, 18.243], [1.967, 7.326, 17.994], [7.293, 8.73, 20.158], [9.043, 9.844, 20.443], [7.297, 6.011, 19.957], [9.044, 0.709, 21.915], [3.818, 4.867, 16.45], [0.236, 6.094, 17.851], [5.546, 9.848, 20.446], [7.303, 3.481, 20.149], [2.048, 3.151, 21.959], [0.361, 1.052, 17.892], [5.504, 2.136, 18.172], [5.621, 3.682, 16.683], [9.069, 4.91, 18.386], [0.299, 6.012, 19.956], [5.551, 4.597, 20.434], [5.547, 0.712, 21.922], [0.295, 7.254, 21.546], [7.097, 2.315, 16.272], [3.797, 7.255, 21.546], [0.374, 10.286, 16.188], [9.043, 8.399, 21.97], [5.498, 7.37, 18.022], [8.891, 3.279, 16.191], [1.885, 4.777, 18.123], [7.388, 6.214, 17.815], [0.297, 2.008, 21.54], [2.046, 5.956, 21.912], [3.801, 3.48, 20.147], [2.047, 0.709, 21.913], [0.295, 0.76, 19.956], [2.097, 2.095, 14.546], [7.261, 1.044, 17.868], [7.293, 7.255, 21.547], [9.044, 9.168, 14.489], [2.26, 3.438, 16.285], [2.046, 9.843, 20.441], [5.571, 8.795, 16.608], [3.724, 6.286, 17.864], [1.265, 10.132, 13.393], [9.164, 7.418, 17.855], [2.201, 2.132, 17.908], [4.053, 2.35, 16.093], [3.804, 0.76, 19.958], [2.046, 8.398, 21.968], [3.859, 0.963, 17.796], [3.904, 10.222, 16.032], [7.294, 0.761, 19.959], [0.299, 3.481, 20.145], [5.544, 8.402, 21.975], [2.05, 4.595, 20.434], [9.047, 5.958, 21.914], [5.549, 3.155, 21.96], [8.294, 9.555, 11.993], [3.824, 5.964, 14.277], [9.224, 2.147, 14.517], [4.065, 1.146, 14.123], [6.892, 0.823, 12.361], [2.073, 8.824, 16.517], [3.833, 7.593, 16.059], [7.368, 4.791, 16.423], [5.445, 10.043, 18.262], [2.815, 8.511, 11.904]]}, "structure_after_r2SCAN": {"cell_angstrom": [10.5, 10.5, 27.0], "elements": "O O Si O O O O O O Si Si O Si Si Si O O O Si O O O Si O O O Si Si O O Si O O O Si O Si O O Si O O O O O Si O Si O Si Si O O Si Si Si O O O O O Si O O O O Si Si O O O O Hf O O Hf Hf O O Hf O O O Hf O O O O O O O O O Hf O O O Hf Hf O O Hf O Hf O O Hf O Hf O Hf O O O Hf O Hf Hf O O O O O Hf Hf O Hf Hf Hf Hf O O O O O O Hf O O O O Hf O O O Dy O Dy In In O O O O", "tags": "0111101110000010111110111110000101101110001000100110001101101110110101012112212111112221121122221122211112222121211112222211211211111122112222221111111111", "positions_angstrom": [[4.499, 5.243, 7.85], [1.918, 2.563, 9.559], [3.853, 3.92, 11.556], [8.116, 1.983, 11.334], [4.755, 0.453, 11.919], [5.368, 9.921, 7.68], [3.025, 4.952, 12.401], [9.464, 0.155, 10.006], [8.499, 7.98, 9.843], [0.792, 3.009, 8.5], [7.914, 2.068, 6.226], [8.447, 5.785, 8.359], [2.76, 0.124, 5.486], [0.438, 2.083, 5.716], [7.918, 6.411, 9.758], [2.792, 8.955, 5.072], [4.797, 7.06, 12.758], [6.471, 9.546, 13.74], [0.276, 5.843, 14.777], [8.555, 5.686, 11.074], [0.202, 8.736, 11.276], [0.823, 3.657, 5.331], [4.859, 10.226, 10.474], [3.063, 2.464, 11.818], [5.94, 0.748, 9.716], [7.685, 4.424, 13.25], [1.804, 1.836, 11.002], [3.788, 9.513, 7.873], [1.086, 4.467, 7.782], [6.609, 2.054, 5.221], [2.963, 7.455, 5.903], [6.317, 6.073, 9.712], [4.731, 3.863, 5.596], [6.068, 2.089, 13.714], [4.759, 5.607, 9.411], [4.02, 1.155, 5.067], [4.245, 7.702, 11.425], [1.703, 5.083, 14.827], [5.399, 8.751, 10.858], [8.201, 5.135, 6.902], [9.337, 1.757, 5.473], [6.716, 5.608, 6.333], [0.411, 7.288, 15.596], [8.079, 3.522, 6.93], [2.84, 0.066, 7.105], [6.01, 0.874, 8.095], [4.119, 4.24, 10.001], [5.057, 2.26, 5.753], [9.622, 5.495, 6.132], [9.478, 1.738, 10.557], [6.235, 3.679, 13.35], [3.342, 8.028, 7.38], [1.396, 0.926, 5.025], [5.08, 5.308, 6.321], [1.56, 9.453, 11.864], [8.463, 5.748, 12.696], [7.493, 1.018, 7.416], [0.274, 1.974, 11.626], [5.426, 3.814, 11.978], [1.676, 6.366, 5.92], [3.902, 6.794, 10.106], [7.805, 8.71, 13.385], [9.878, 2.777, 9.342], [4.261, 6.503, 5.522], [3.639, 9.877, 9.447], [9.952, 5.815, 13.384], [0.707, 5.04, 6.269], [9.25, 9.179, 10.677], [0.707, 1.94, 7.298], [1.943, 0.244, 10.954], [5.08, 1.998, 7.366], [7.7, 7.123, 13.086], [9.013, 4.426, 20.269], [0.334, 2.405, 16.212], [7.25, 7.518, 16.075], [3.762, 1.84, 21.375], [7.262, 1.84, 21.377], [5.376, 4.366, 14.526], [5.511, 5.789, 21.75], [0.324, 1.053, 14.422], [2.052, 9.984, 18.086], [5.555, 4.756, 18.175], [8.996, 1.965, 17.778], [8.909, 8.787, 16.369], [0.258, 8.563, 19.993], [9.014, 2.984, 21.799], [3.761, 8.562, 19.99], [9.968, 4.997, 15.913], [7.244, 9.978, 16.338], [3.766, 5.84, 19.791], [9.137, 9.969, 18.097], [1.927, 7.184, 17.817], [7.256, 8.561, 19.992], [9.006, 9.675, 20.276], [7.26, 5.842, 19.791], [9.007, 0.54, 21.749], [3.781, 4.76, 16.334], [0.207, 5.959, 17.706], [5.509, 9.678, 20.28], [7.266, 3.312, 19.983], [2.011, 2.982, 21.793], [0.324, 0.929, 17.745], [5.458, 1.994, 18.031], [5.579, 3.547, 16.547], [9.037, 4.727, 18.207], [0.262, 5.843, 19.79], [5.514, 4.428, 20.268], [5.51, 0.544, 21.756], [0.258, 7.085, 21.38], [7.075, 2.203, 16.163], [3.76, 7.086, 21.379], [0.335, 10.204, 16.036], [9.006, 8.23, 21.804], [5.483, 7.242, 17.832], [8.852, 3.186, 16.109], [1.825, 4.619, 17.979], [7.355, 6.083, 17.654], [0.26, 1.839, 21.373], [2.009, 5.786, 21.746], [3.764, 3.31, 19.981], [2.01, 0.54, 21.746], [0.258, 0.592, 19.79], [2.029, 2.07, 14.415], [7.228, 0.907, 17.72], [7.256, 7.086, 21.38], [9.036, 9.059, 14.366], [2.219, 3.34, 16.182], [2.009, 9.674, 20.274], [5.567, 8.685, 16.414], [3.709, 6.187, 17.718], [1.37, 10.066, 13.365], [9.131, 7.266, 17.734], [2.166, 1.982, 17.764], [4.002, 2.246, 15.955], [3.768, 0.592, 19.792], [2.01, 8.229, 21.802], [3.826, 0.824, 17.637], [3.889, 10.118, 15.854], [7.257, 0.592, 19.793], [0.262, 3.312, 19.979], [5.507, 8.233, 21.808], [2.014, 4.426, 20.268], [9.01, 5.788, 21.748], [5.512, 2.986, 21.794], [8.236, 9.488, 11.946], [3.784, 5.851, 14.172], [9.148, 2.041, 14.414], [3.938, 1.046, 13.998], [6.896, 0.738, 12.397], [2.037, 8.711, 16.332], [3.804, 7.489, 15.914], [7.317, 4.679, 16.265], [5.405, 9.893, 18.087], [2.816, 8.446, 11.82]]}, "notes_on_the_results": {"known_limit": "Where our DFT code holds a lanthanide's 4f shell in the core, it uses pslibrary's PAW files with an added f projector. That projector was set by agreement with VASP, so a repeat in VASP isn't wholly independent. "}, "run_times": ["melt and quench of 2 cells with the learned potential PET-MAD, 64 runs (154 atoms): 1,740 to 5,097 s each on 4 vCPUs (AMD EPYC, Intel Xeon).", "r²SCAN relaxation in our DFT code, 128 runs (154 atoms): 79 to 1,364 s each on 16 vCPUs (AMD EPYC, Intel Xeon).", "HSE06 single point in our DFT code, 4 runs (154 atoms): 399 to 471 s each on 16 vCPUs (AMD EPYC)."]}